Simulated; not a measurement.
{"formula": "ScMn11B", "space_group": "P1", "property": "orbital make-up of the electronic states", "method": {"name": "r²SCAN, with Löwdin's projections of the states", "program": "our DFT code", "known_error": "In our tests on 61 crystals, our DFT code and VASP agreed within 0.05 eV on a centre and 1 point on a share nine times in ten, but another choice of orbitals often changes a share by 10 to 60% of itself, and typically moves a centre by 0.1 eV, or by 0.3 for an early metal's d and 0.7 for a metal's p."}, "notes": ["Our DFT code projects the states on free atoms' orbitals, made orthogonal by Löwdin's method, and our own script averages over energy, so counts and shares are approximate.", "A shell's centre is the mean energy of the middle 80% of its filled states, over all its element's atoms, and its marks are the means around their 10% and 90% points. Its count includes its share of the bonds, so a formally empty shell has one too.", "Energies are from the Fermi level, and states are counted down to −12 eV, or −17 for Sc 3d and B 2p. A shell may have gaps between its marks, so its centre is a mean and needn't be a level. Weight in a distant band can pull a mark far out, and the centre too.", "Densities of states are of both spins, and are converged to about 5%, except beside narrow peaks and in dips. Those at the Fermi level are averaged over about 0.1 eV, so beside a steep edge they take in its tail.", "The rest of the states lies in shells that aren't named, such as most elements' outer s, or in no orbital, as between the atoms. Most metals' empty p shells aren't projected on, so their neighbours' counts and shares take in part of that weight.", "The d shell of Sc is wide enough to take in part of the neighbours' states, so its weight in the filled states and at the Fermi level can be too high.", "The remaining notes are on the crystal's structure and ground state.", "A non-collinear magnetic order, of which none was calculated, may be lower.", "r²SCAN can give a metal moments that are too large, or that the real one lacks, and can choose the wrong order.", "r²SCAN's large moments on Mn made several metals' volumes over 5% too large in our tests."], "structure": {"cell": {"a": 4.837, "b": 6.442, "c": 6.624, "alpha": 84.06, "beta": 68.61, "gamma": 71.34}, "sites": [["Sc", "1a", 0, 0, 0], ["Mn", "1a", 0.0017, 0.6556, 0.3664], ["Mn", "1a", 0.0097, 0.3741, 0.6641], ["Mn", "1a", 0.0096, 0.4982, 0.0267], ["Mn", "1a", 0.0144, 0, 0.5263], ["Mn", "1a", 0.3168, 0.2145, 0.2168], ["Mn", "1a", 0.3528, 0.6355, 0.6549], ["Mn", "1a", 0.4922, 0.0036, 0.5284], ["Mn", "1a", 0.499, 0.7731, 0.2168], ["Mn", "1a", 0.5341, 0.2373, 0.7948], ["Mn", "1a", 0.6618, 0.3463, 0.3603], ["Mn", "1a", 0.6946, 0.7756, 0.8073], ["B", "1a", 0.5259, 0.4832, 0.0249]], "relaxed_in": "r²SCAN", "starting_structure": "a calculated one from the Alexandria database"}, "values": {"filled_shells": {"Sc 3d": {"electrons_per_atom": 1.9, "centre_eV": -1.86, "lower_mark_eV": -4.5, "upper_mark_eV": -0.3}, "Mn 3d": {"electrons_per_atom": 5.6, "centre_eV": -3.2, "lower_mark_eV": -4.6, "upper_mark_eV": -1.1}, "B 2p": {"electrons_per_atom": 3.1, "centre_eV": -3.41, "lower_mark_eV": -5.8, "upper_mark_eV": -0.8}}, "states_at_the_fermi_level_per_eV_per_atom": 0.55, "mean_states_per_eV_per_atom_in_ranges_from_the_fermi_level": {"−1.5 to 0 eV": 0.68, "−0.3 to 0 eV": 0.51, "0 to 0.3 eV": 0.59, "0 to 1.5 eV": 1.16}, "shares_at_the_fermi_level_percent": {"Mn 3d": 69, "Sc 3d": 10, "B 2p": 3, "the rest": 17}, "states_at_the_fermi_level_per_eV_per_atom_of_its_element": {"Sc 3d": 0.74, "Mn 3d": 0.45, "B 2p": 0.21}}, "ground_state": {"method": "r²SCAN", "program": "our DFT code", "energy_above_hull_meV_per_atom": 128, "magnetic_order": "antiferromagnetic"}, "notes_on_the_results": {"notes": ["Within 1.5 eV of the Fermi level the density of states, per eV and atom and averaged over about 0.1 eV, is highest (1.53) at +0.75 eV. Within 1.5 eV of the Fermi level it is lowest (0.50) at −0.15 eV.", "The remaining notes are on the crystal's structure and ground state.", "The crystal's relaxation began in space group C2/m with 13 atoms in the primitive cell, and didn't keep that symmetry."]}, "run_times": {"this_property": ["Our DFT code, r²SCAN single point with density of states (26 atoms, 144 k-points, 968-point k-mesh for the density of states, spin-polarised): 31 min on 16 vCPUs (Intel Xeon)."]}}